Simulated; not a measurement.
{"material": "NiP₃ on GaN(0001)", "family": "contacts to nitride semiconductors", "design": {"semiconductor": "GaN", "face": "(0001)", "contact": "NiP3"}, "name": "NiP₃ on GaN(0001)", "semiconductor": "GaN", "semiconductor_face": "(0001)", "contact": "NiP3", "contact_structure": "relaxed from COD 1526484", "contact_space_group": "Im-3", "spin": "none, so any magnetic order is left out", "terminating_element": null, "segregated_element": null, "method": "Periodic cells of alternating semiconductor and contact, each with two interfaces and its own orientation of the contact, which takes the strain. The learned potential PET-MAD chose each cell's endings and arrangement. Our DFT code then relaxed all but the semiconductor's middle in r²SCAN (PAW, 480 eV). A barrier joins r²SCAN's Fermi level to the bulk's HSE06 band edges through the electrostatic potential in that middle, with spin–orbit coupling in the valence edge. It is the named face's, and the interface energy is the mean of that face's and the opposite one's. The interface energy is against the bulk semiconductor and the strained contact, whose strain energy is the learned potential's, at the chemical potentials given, which are in the middle of any range that is left free, and against the pure element for any added atoms. That with no reservoir has each cell at the potentials that favour it least, of those that the two crystals allow. A relaxation has settled once its forces are under 0.12 eV/Å and the next step promises under 0.03 eV, or once they are under 0.35 eV/Å and two steps have gained under 0.03 eV.", "check_against_measurements": {"summary": "This method failed its comparison with measurements on such contacts. Against published electron barriers of 13 contacts on GaN and AlN, it was 1.16 eV off (root mean square), though studies of n-type and p-type layers differ by more than that among themselves. Within one study, the difference between two contacts was 1.00 eV off, which is worse than the 0.42 eV of predicting none. AlGaN₂, BN, most compounds and interface energies are unchecked. That comparison came before the search was made to favour stoichiometric faces, and a rerun of most of its cases was still worse than predicting none. The calculated gaps of GaN and AlN are 3.15 and 5.61 eV, against a measured 3.43 (Liu et al., MRS Proceedings) and 6.02 (Physical Review B 82, 075208, 2010). So these values are this method's, and aren't known to be a real contact's.", "properties": {}}, "notes": ["with one cell, the barrier is that of the arrangement found, and another search could give a different one", "on this polar face the barrier is rough, as the potential's slope in the semiconductor's middle is followed in a straight line to the face", "every interface is clean and at 0 K; the search lets the outer 3 to 4 Å of each crystal mix, which for a reactive metal can take up most or all of the contact, as that may be only 11 Å thick", "the search is short and can miss the lowest arrangement, and the barriers have no image lowering or band bending", "the k-mesh is shifted to leave out the zone's centre, so states at a band's very edge aren't sampled; a negative barrier means that the Fermi level lies in the band, and its size is rough", "VASP supplied the band edges' small steps from the k-mesh to the true extrema, and the spin–orbit shift", "in choosing the cells, any more or less N than a stoichiometric face has was priced at whichever end of the semiconductor's range of chemical potentials favours it least", "the search could add or remove outer atoms, so the element that meets the contact needn't be the one that usually ends this face"], "electron_barrier_eV": 0.34, "hole_barrier_eV": 2.81, "hse06_band_gap_eV": 3.15, "interface_energy_J_per_m2": 1.91, "interface_energy_with_no_reservoir_J_per_m2": 1.93, "values_are": "means over the cells", "cells_without_a_result": 0, "barrier_standard_error_eV": 0.27, "barrier_standard_error_is": "from the 0.27 eV by which such a contact's cells usually scatter", "chemical_potentials_against_the_elements_eV": {"Ga": -0.65, "N": -0.65, "Ni": -0.67, "P": -0.22}, "cells": [{"contact_face": "(211)", "contact_strains_percent": [0.2, -5.5], "area_angstrom2": 70.4, "formula": "Ga72N72Ni16P47", "electron_barrier_eV": 0.34, "hole_barrier_eV": 2.81, "interface_energy_J_per_m2": 1.91, "rough_electron_barrier_at_the_opposite_face_eV": 0.48, "k_mesh": [4, 2, 1], "largest_force_eV_per_angstrom": 0.012, "relaxation_settled": true, "thickest_mixed_layer_angstrom": 0.0, "contact_atoms": 63, "contact_atoms_over_3.6_angstrom_from_the_semiconductors": 46, "structure_from_the_learned_potential": {"lattice_angstrom": [[6.377, 0.0, 0.0], [0.0, 11.045, 0.0], [-0.411, 4.245, 37.181]], "species": ["P", "P", "P", "P", "Ni", "Ni", "Ni", "P", "P", "P", "Ni", "P", "P", "P", "P", "P", "N", "N", "N", "N", "N", "N", "N", "N", "Ga", "Ga", "Ga", "Ga", "Ga", "Ga", "Ga", "Ga", "N", "N", "N", "N", "N", "N", "N", "N", "Ga", "Ga", "Ga", "Ga", "Ga", "Ga", "Ga", "Ga", "N", "N", "N", "N", "N", "N", "N", "N", "Ga", "Ga", "Ga", "Ga", "Ga", "Ga", "Ga", "Ga", "N", "N", "N", "N", "N", "N", "N", "N", "Ga", "Ga", "Ga", "Ga", "Ga", "Ga", "Ga", "Ga", "N", "N", "N", "N", "N", "N", "N", "N", "Ga", "Ga", "Ga", "Ga", "Ga", "Ga", "Ga", "Ga", "N", "N", "N", "N", "N", "N", "N", "N", "Ga", "Ga", "Ga", "Ga", "Ga", "Ga", "Ga", "Ga", "N", "N", "N", "N", "N", "N", "N", "N", "Ga", "Ga", "Ga", "Ga", "Ga", "Ga", "Ga", "Ga", "N", "N", "N", "N", "N", "N", "N", "N", "Ga", "Ga", "Ga", "Ga", "Ga", "Ga", "Ga", "Ga", "N", "N", "N", "Ga", "N", "N", "N", "N", "N", "Ga", "Ga", "Ga", "Ga", "Ga", "Ga", "Ga", "P", "P", "P", "P", "P", "Ni", "P", "P", "Ni", "Ni", "Ni", "P", "P", "P", "P", "P", "P", "P", "Ni", "Ni", "P", "P", "P", "P", "P", "P", "P", "Ni", "Ni", "P", "P", "P", "P", "P", "P", "Ni", "Ni", "P", "P", "P", "P", "P", "P", "Ni", "Ni", "P", "P"], "cartesian_positions_angstrom": [[4.414, 3.704, -15.039], [2.832, 6.446, -14.805], [0.677, 8.464, -14.737], [5.769, 2.206, -14.107], [4.927, 0.147, -14.064], [4.698, 5.661, -13.888], [3.106, 1.811, -13.65], [3.646, 9.383, -13.6], [0.391, 4.718, -13.476], [1.632, 6.466, -12.989], [0.784, 8.426, -12.563], [0.315, 10.592, -12.501], [2.759, 0.057, -12.51], [2.04, 3.269, -12.473], [4.958, 7.984, -12.439], [3.256, 5.207, -12.24], [1.664, 2.861, -10.838], [0.022, 11.006, -10.818], [3.107, 0.011, -10.81], [4.712, 8.242, -10.735], [4.814, 2.789, -10.699], [1.498, 8.315, -10.668], [3.265, 5.482, -10.573], [0.046, 5.527, -10.604], [6.361, 1.886, -10.207], [4.75, 10.124, -10.135], [3.286, 1.919, -10.096], [3.084, 7.387, -10.051], [4.931, 4.542, -9.996], [6.381, 7.293, -9.979], [1.57, 10.077, -9.97], [1.552, 4.651, -9.934], [0.04, 1.831, -8.208], [4.771, 10.136, -8.197], [3.189, 1.83, -8.152], [3.168, 7.368, -8.115], [1.596, 10.133, -8.077], [6.356, 7.379, -8.051], [4.8, 4.601, -8.051], [1.616, 4.591, -8.032], [4.808, 2.748, -7.493], [6.367, 0.024, -7.483], [4.762, 8.297, -7.458], [3.194, 0.016, -7.463], [1.604, 2.736, -7.457], [0.002, 5.525, -7.415], [3.215, 5.52, -7.431], [1.581, 8.281, -7.426], [-0.008, 0.001, -5.54], [3.193, 11.046, -5.527], [1.597, 2.75, -5.516], [6.383, 5.525, -5.483], [4.79, 2.748, -5.535], [3.196, 5.528, -5.495], [1.593, 8.288, -5.497], [4.774, 8.296, -5.52], [4.782, 10.129, -4.861], [1.592, 10.132, -4.868], [6.378, 1.839, -4.864], [4.788, 4.592, -4.864], [3.197, 1.842, -4.866], [1.601, 4.598, -4.861], [6.371, 7.368, -4.859], [3.188, 7.366, -4.855], [4.783, 10.125, -2.917], [1.594, 10.125, -2.917], [6.377, 1.841, -2.917], [4.783, 4.602, -2.917], [3.188, 1.841, -2.917], [1.594, 4.602, -2.917], [6.377, 7.363, -2.917], [3.188, 7.363, -2.917], [0.0, 0.0, -2.277], [3.188, 11.045, -2.277], [1.594, 2.761, -2.277], [6.377, 5.522, -2.277], [4.783, 2.761, -2.277], [3.188, 5.522, -2.277], [1.594, 8.284, -2.277], [4.783, 8.284, -2.277], [0.0, 0.0, -0.32], [3.188, 11.045, -0.32], [1.594, 2.761, -0.32], [6.377, 5.522, -0.32], [4.783, 2.761, -0.32], [3.188, 5.522, -0.32], [1.594, 8.284, -0.32], [4.783, 8.284, -0.32], [4.783, 10.125, 0.32], [1.594, 10.125, 0.32], [6.377, 1.841, 0.32], [4.783, 4.602, 0.32], [3.188, 1.841, 0.32], [1.594, 4.602, 0.32], [6.377, 7.363, 0.32], [3.188, 7.363, 0.32], [4.783, 10.125, 2.277], [1.594, 10.125, 2.277], [6.377, 1.841, 2.277], [4.783, 4.602, 2.277], [3.188, 1.841, 2.277], [1.594, 4.602, 2.277], [6.377, 7.363, 2.277], [3.188, 7.363, 2.277], [0.0, 0.0, 2.917], [3.188, 11.045, 2.917], [1.594, 2.761, 2.917], [6.377, 5.522, 2.917], [4.783, 2.761, 2.917], [3.188, 5.522, 2.917], [1.594, 8.284, 2.917], [4.783, 8.284, 2.917], [0.001, 0.005, 4.882], [3.186, 11.054, 4.883], [1.593, 2.764, 4.882], [6.377, 5.518, 4.888], [4.778, 2.76, 4.883], [3.182, 5.513, 4.885], [1.592, 8.28, 4.887], [4.784, 8.279, 4.891], [4.781, 10.132, 5.478], [1.596, 10.127, 5.481], [6.377, 1.852, 5.498], [4.78, 4.598, 5.497], [3.182, 1.852, 5.512], [1.59, 4.594, 5.516], [6.38, 7.352, 5.499], [3.185, 7.35, 5.484], [4.779, 10.134, 7.448], [3.183, 7.342, 7.462], [-0.0, 1.854, 7.467], [3.174, 1.86, 7.497], [4.778, 4.6, 7.465], [1.582, 4.592, 7.502], [1.601, 10.12, 7.461], [6.387, 7.346, 7.509], [1.616, 8.287, 8.04], [6.379, 0.014, 8.032], [-0.019, 5.484, 8.106], [4.768, 8.292, 8.006], [3.191, 0.016, 8.057], [4.787, 2.771, 8.102], [3.19, 5.497, 8.095], [1.572, 2.762, 8.146], [6.388, 0.004, 9.984], [4.801, 2.773, 10.046], [4.774, 8.282, 9.974], [6.367, 7.376, 10.383], [3.182, 0.007, 10.048], [3.186, 5.491, 10.051], [1.622, 8.292, 10.121], [1.54, 2.774, 10.172], [6.338, 5.513, 10.156], [1.585, 10.16, 10.553], [4.731, 4.557, 10.896], [4.782, 10.123, 10.633], [3.194, 1.866, 10.674], [3.25, 7.317, 10.651], [6.324, 1.797, 10.768], [1.583, 4.634, 10.758], [5.315, 9.931, 12.836], [3.618, 2.07, 12.937], [5.61, 1.049, 13.022], [2.241, 5.227, 13.059], [3.268, 7.311, 12.994], [4.178, 4.201, 13.409], [2.162, 0.545, 13.686], [4.636, 6.174, 14.296], [3.412, 9.265, 14.0], [0.362, 1.535, 14.85], [0.032, 7.131, 15.194], [1.052, 5.174, 14.96], [5.201, 9.021, 15.379], [5.925, 3.535, 14.542], [2.021, 8.127, 15.434], [3.381, 0.023, 15.372], [0.118, 10.743, 16.135], [3.338, 6.428, 16.246], [2.093, 9.916, 16.822], [2.293, 4.48, 16.712], [1.279, 2.418, 16.667], [4.102, 9.154, 17.349], [-0.146, 7.162, 17.386], [4.627, 3.453, 16.367], [2.305, 0.828, 17.899], [5.334, 10.849, 18.098], [1.103, 5.592, 18.274], [4.25, 1.701, 18.359], [4.268, 7.173, 18.34], [1.039, 8.775, 18.354], [3.178, 3.652, 18.623], [-0.368, 2.967, 18.052], [2.281, 7.2, 19.222], [4.394, 5.258, 19.509], [1.057, 0.875, 19.699], [0.007, 4.45, 19.852], [-0.006, 9.916, 19.97], [5.228, 8.006, 20.226], [1.927, 3.581, 20.458], [4.213, 1.627, 20.586], [0.103, 6.373, 21.142], [3.136, 5.181, 21.453], [5.345, 0.016, 21.638], [2.126, 7.141, 21.394], [2.235, 1.656, 21.513], [5.434, 3.244, 21.496], [1.108, 9.02, 21.702]]}, "structure_relaxed_in_r2scan": {"lattice_angstrom": [[6.377, 0.0, 0.0], [0.0, 11.045, 0.0], [-0.383, 4.261, 37.218]], "species": ["P", "P", "P", "P", "Ni", "Ni", "Ni", "P", "P", "P", "Ni", "P", "P", "P", "P", "P", "N", "N", "N", "N", "N", "N", "N", "N", "Ga", "Ga", "Ga", "Ga", "Ga", "Ga", "Ga", "Ga", "N", "N", "N", "N", "N", "N", "N", "N", "Ga", "Ga", "Ga", "Ga", "Ga", "Ga", "Ga", "Ga", "N", "N", "N", "N", "N", "N", "N", "N", "Ga", "Ga", "Ga", "Ga", "Ga", "Ga", "Ga", "Ga", "N", "N", "N", "N", "N", "N", "N", "N", "Ga", "Ga", "Ga", "Ga", "Ga", "Ga", "Ga", "Ga", "N", "N", "N", "N", "N", "N", "N", "N", "Ga", "Ga", "Ga", "Ga", "Ga", "Ga", "Ga", "Ga", "N", "N", "N", "N", "N", "N", "N", "N", "Ga", "Ga", "Ga", "Ga", "Ga", "Ga", "Ga", "Ga", "N", "N", "N", "N", "N", "N", "N", "N", "Ga", "Ga", "Ga", "Ga", "Ga", "Ga", "Ga", "Ga", "N", "N", "N", "N", "N", "N", "N", "N", "Ga", "Ga", "Ga", "Ga", "Ga", "Ga", "Ga", "Ga", "N", "N", "N", "Ga", "N", "N", "N", "N", "N", "Ga", "Ga", "Ga", "Ga", "Ga", "Ga", "Ga", "P", "P", "P", "P", "P", "Ni", "P", "P", "Ni", "Ni", "Ni", "P", "P", "P", "P", "P", "P", "P", "Ni", "Ni", "P", "P", "P", "P", "P", "P", "P", "Ni", "Ni", "P", "P", "P", "P", "P", "P", "Ni", "Ni", "P", "P", "P", "P", "P", "P", "Ni", "Ni", "P", "P"], "cartesian_positions_angstrom": [[4.387, 3.689, -15.069], [2.816, 6.434, -14.798], [0.637, 8.458, -14.746], [5.75, 2.192, -14.145], [4.847, 0.119, -14.077], [4.671, 5.613, -13.957], [3.098, 1.828, -13.651], [3.617, 9.315, -13.57], [0.342, 4.656, -13.512], [1.6, 6.44, -12.988], [0.805, 8.412, -12.559], [0.304, 10.589, -12.534], [2.862, 0.061, -12.522], [2.038, 3.252, -12.483], [4.98, 7.967, -12.437], [3.24, 5.206, -12.263], [1.656, 2.855, -10.812], [0.029, 11.002, -10.817], [3.144, 0.012, -10.782], [4.71, 8.254, -10.705], [4.81, 2.789, -10.651], [1.498, 8.309, -10.635], [3.243, 5.478, -10.569], [0.043, 5.533, -10.557], [6.365, 1.883, -10.224], [4.769, 10.124, -10.126], [3.273, 1.906, -10.108], [3.083, 7.383, -10.061], [4.915, 4.554, -10.009], [6.366, 7.309, -9.99], [1.581, 10.085, -9.999], [1.551, 4.645, -9.937], [0.04, 1.828, -8.193], [4.776, 10.136, -8.172], [3.186, 1.832, -8.14], [3.166, 7.364, -8.104], [1.601, 10.134, -8.079], [6.352, 7.38, -8.035], [4.792, 4.604, -8.037], [1.611, 4.589, -8.016], [4.806, 2.747, -7.513], [6.374, 0.02, -7.489], [4.759, 8.296, -7.462], [3.194, 0.016, -7.47], [1.603, 2.735, -7.459], [-0.003, 5.525, -7.428], [3.209, 5.519, -7.432], [1.579, 8.284, -7.441], [-0.006, 0.002, -5.53], [3.192, 11.047, -5.519], [1.597, 2.752, -5.505], [6.381, 5.527, -5.479], [4.791, 2.75, -5.533], [3.193, 5.53, -5.484], [1.592, 8.29, -5.495], [4.771, 8.297, -5.509], [4.782, 10.131, -4.87], [1.593, 10.132, -4.876], [6.376, 1.84, -4.873], [4.787, 4.593, -4.875], [3.198, 1.843, -4.875], [1.598, 4.6, -4.869], [6.37, 7.369, -4.869], [3.185, 7.368, -4.862], [4.783, 10.125, -2.917], [1.594, 10.125, -2.917], [6.377, 1.841, -2.917], [4.783, 4.602, -2.917], [3.188, 1.841, -2.917], [1.594, 4.602, -2.917], [6.377, 7.363, -2.917], [3.188, 7.363, -2.917], [0.0, 0.0, -2.277], [3.188, 11.045, -2.277], [1.594, 2.761, -2.277], [6.377, 5.522, -2.277], [4.783, 2.761, -2.277], [3.188, 5.522, -2.277], [1.594, 8.284, -2.277], [4.783, 8.284, -2.277], [0.0, 0.0, -0.32], [3.188, 11.045, -0.32], [1.594, 2.761, -0.32], [6.377, 5.522, -0.32], [4.783, 2.761, -0.32], [3.188, 5.522, -0.32], [1.594, 8.284, -0.32], [4.783, 8.284, -0.32], [4.783, 10.125, 0.32], [1.594, 10.125, 0.32], [6.377, 1.841, 0.32], [4.783, 4.602, 0.32], [3.188, 1.841, 0.32], [1.594, 4.602, 0.32], [6.377, 7.363, 0.32], [3.188, 7.363, 0.32], [4.783, 10.125, 2.277], [1.594, 10.125, 2.277], [6.377, 1.841, 2.277], [4.783, 4.602, 2.277], [3.188, 1.841, 2.277], [1.594, 4.602, 2.277], [6.377, 7.363, 2.277], [3.188, 7.363, 2.277], [0.0, 0.0, 2.917], [3.188, 11.045, 2.917], [1.594, 2.761, 2.917], [6.377, 5.522, 2.917], [4.783, 2.761, 2.917], [3.188, 5.522, 2.917], [1.594, 8.284, 2.917], [4.783, 8.284, 2.917], [0.006, 0.005, 4.869], [3.19, 11.056, 4.87], [1.596, 2.766, 4.868], [6.381, 5.525, 4.873], [4.781, 2.762, 4.872], [3.185, 5.519, 4.872], [1.596, 8.284, 4.869], [4.789, 8.283, 4.88], [4.785, 10.136, 5.495], [1.601, 10.127, 5.496], [6.382, 1.851, 5.508], [4.785, 4.604, 5.504], [3.183, 1.852, 5.523], [1.591, 4.597, 5.523], [6.388, 7.358, 5.513], [3.187, 7.358, 5.498], [4.788, 10.141, 7.446], [3.186, 7.354, 7.452], [0.008, 1.849, 7.454], [3.175, 1.858, 7.483], [4.786, 4.606, 7.447], [1.585, 4.591, 7.482], [1.611, 10.121, 7.446], [6.401, 7.356, 7.489], [1.626, 8.302, 8.094], [6.4, 0.012, 8.072], [-0.012, 5.491, 8.129], [4.779, 8.292, 8.024], [3.189, 0.014, 8.097], [4.793, 2.772, 8.11], [3.194, 5.499, 8.108], [1.575, 2.763, 8.164], [6.418, 0.001, 9.997], [4.804, 2.778, 10.021], [4.788, 8.286, 9.97], [6.386, 7.386, 10.424], [3.19, 0.01, 10.053], [3.191, 5.494, 10.024], [1.642, 8.313, 10.13], [1.548, 2.776, 10.162], [6.349, 5.524, 10.125], [1.605, 10.187, 10.762], [4.739, 4.559, 10.964], [4.801, 10.129, 10.629], [3.214, 1.878, 10.686], [3.265, 7.305, 10.663], [6.314, 1.806, 10.771], [1.592, 4.647, 10.769], [5.312, 9.927, 12.831], [3.586, 2.047, 12.958], [5.593, 1.056, 13.02], [2.26, 5.184, 13.051], [3.284, 7.27, 13.004], [4.21, 4.21, 13.337], [2.087, 0.492, 13.522], [4.613, 6.141, 14.356], [3.404, 9.262, 13.952], [0.362, 1.525, 14.836], [-0.004, 7.128, 15.19], [1.039, 5.169, 14.949], [5.157, 9.026, 15.356], [5.924, 3.521, 14.498], [1.98, 8.144, 15.402], [3.229, -0.008, 15.283], [0.051, 10.744, 16.127], [3.3, 6.456, 16.274], [2.028, 9.919, 16.805], [2.283, 4.468, 16.721], [1.25, 2.421, 16.678], [4.03, 9.149, 17.339], [-0.175, 7.13, 17.385], [4.558, 3.309, 16.311], [2.255, 0.814, 17.926], [5.283, 10.817, 18.097], [1.083, 5.578, 18.287], [4.22, 1.672, 18.411], [4.237, 7.166, 18.338], [1.009, 8.769, 18.366], [3.157, 3.63, 18.638], [-0.445, 2.981, 18.045], [2.27, 7.196, 19.238], [4.38, 5.254, 19.511], [1.081, 0.825, 19.761], [-0.011, 4.448, 19.858], [-0.016, 9.903, 19.98], [5.209, 8.001, 20.227], [1.911, 3.586, 20.487], [4.202, 1.617, 20.62], [0.102, 6.361, 21.151], [3.128, 5.176, 21.448], [5.358, 0.018, 21.653], [2.138, 7.133, 21.4], [2.24, 1.659, 21.564], [5.407, 3.251, 21.526], [1.123, 9.03, 21.715]]}}], "run_times": ["structure search with the learned potential PET-MAD (207 atoms): 1,142 s on 16 vCPUs (AMD EPYC).", "r²SCAN relaxation in our DFT code (207 atoms): 420 s on 16 vCPUs (AMD EPYC).", "r²SCAN single point in our DFT code (207 atoms): 1,295 s on 16 vCPUs (Intel Xeon)."]}